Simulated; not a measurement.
{"formula": "CeO2", "space_group": "Fm-3m", "property": "the electronic and static permittivities, Born charges and optical vibrations at Γ", "method": {"name": "the dielectric response, starting from the crystal as relaxed in PBEsol", "program": "our DFT code", "run_in": "PBEsol", "as_run": ["Our DFT code calculated the response to a field and the vibrations at Γ by perturbation theory in PBEsol, for the relaxed crystal."], "by_quantity": ["birefringence: PBEsol, of the electrons alone, at long wavelengths; in size", "refractive index: PBEsol, of the electrons alone, at long wavelengths"], "in_general": "Perturbation theory gives the electronic permittivity and, except in most magnets, the Born charges. Where it can't take the ground state's functional, another stands in. Harmonic vibrations give the ions' part. Against measurements, r²SCAN's electronic permittivity was typically 5% off (HSE06's 2%), at worst 31% high or 66% low, and the top frequency 3%. Across 120 crystals, r²SCAN's static permittivity was typically 4% off below 20, and 21% above. Our DFT code gives the electrons' response and force constants. A repeat uses VASP. Our own scripts take slopes where runs give only forces or Berry phases, impose symmetry and sum rules, find the modes, and apply Gonze and Lee's formulas."}, "notes": ["Our DFT code calculated the response to a field and the vibrations at Γ by perturbation theory in PBEsol, for the relaxed crystal."], "structure": {"cell": {"a": 5.398}, "sites": [["Ce", "4a", 0, 0, 0], ["O", "8c", 0.25, 0.25, 0.25]], "relaxed_in": "PBEsol", "starting_structure": "a measured one from the Crystallography Open Database"}, "values": {"electronic_permittivity": 7.77, "static_permittivity": 28.7, "refractive_index": 2.787, "birefringence": 0, "lowest_optical_vibration_at_Γ_in_cm⁻¹": 276, "highest_vibration_at_Γ_without_the_longitudinal_shift_in_cm⁻¹": 434, "highest_vibration_at_Γ_with_the_longitudinal_shift_in_cm⁻¹": 531}, "notes_on_the_results": {"notes": ["Electronic permittivity ε∞, with the ions held: 7.77. Well below the gap and above the vibrations, the mean gives a refractive index of 2.787.", "Born charges in e, as means over directions: Ce +5.77, O −2.88.", "Static permittivity, with the ions free and the cell held: 28.7. The ions' part comes from the vibration at 276 cm⁻¹, whose kinetic energy is 81% O and 19% Ce.", "Optical vibrations at Γ, without the longitudinal shift, in cm⁻¹: 276* (×3), 434 (×3). Those marked * are infrared-active. The lowest one's kinetic energy is 81% O and 19% Ce, and the highest one's 100% O. With the field that a long polar wave brings, the highest frequency in any direction is 531 cm⁻¹, and that vibration's kinetic energy is 81% O and 19% Ce."]}, "run_times": {"this_calculation": ["Our DFT code, PBEsol DFPT Γ-point phonons, permittivity and Born charges with their ground state (3 atoms, 7×7×7 k-mesh, 8×8×8 k-mesh for the field's response in a reduced basis): 32 s on 4 vCPUs (Intel Xeon)."]}}